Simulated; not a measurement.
{"formula": "Ag2MgSiS4", "space_group": "I-4", "property": "surface energy and band edges", "of": {"face": "(1 0 1)", "terminations": ["half a plane of Ag, with S at 0.89 Å beneath it as cut", "half a plane of Ag, with S at 0.81 Å and Ag at 1.26 Å beneath it as cut"]}, "method": {"name": "r²SCAN on a slab", "program": "dft"}, "notes": ["The cut leaves half of one plane on each side, and a face that ends in a whole plane can have very different values.", "The cut breaks 8.7 Ag–S (2.54 to 2.60 Å) and 2.9 Mg–S (2.44 Å) bonds per nm², for the two new faces together.", "The slab's two sides differ, so its energy and stress are their means, and any pair of numbers is in the order of the terminations.", "The slab is bare and stoichiometric. A learned potential (PET-OMat) chose its cut.", "The remaining notes are on the crystal's structure and ground state.", "r²SCAN puts Cu's and Ag's filled d levels too high, so such a compound's gap is typically 0.6 to 1.1 eV too narrow, and can close."], "caution": "Some of these results are doubtful; see the notes after them.", "structure": {"cell": {"a": 5.714, "c": 10.617}, "sites": [["Ag", "2a", 0, 0, 0], ["Ag", "2c", 0, 0.5, 0.25], ["Mg", "2b", 0, 0, 0.5], ["Si", "2d", 0, 0.5, 0.75], ["S", "8g", 0.2088, 0.276, 0.6348]], "relaxed_in": "r²SCAN", "starting_structure": "a calculated one from the Alexandria database", "slab": {"atoms": 64, "thickness_A": 20.1, "surface_cell": {"a": 6.67, "b": 10.48, "gamma": 99.8}}}, "values": {"mean_surface_energy_J_per_m2": null, "ionisation_energy_eV": null, "electron_affinity_eV": null}, "ground_state": {"method": "r²SCAN", "program": "dft", "energy_above_hull_meV_per_atom": 6, "magnetic_order": "none"}, "notes_on_the_results": {"notes": ["As cut, the slab has an electric field inside, from a polar cut or from charge that passes between its sides, and it wasn't relaxed. Another termination of this face needn't have one. Such a field tilts a slab's levels, and makes its energy depend on its thickness. So its figures are unreliable, and none is given as a value."], "on_the_method": {"known_error": "None applies, since it gives no value."}}, "run_times": {"this_property": ["The learned potential PET-OMat, first guess at the structure, which DFT may not use (8 atoms): 11 s on 4 vCPUs (AMD EPYC).", "The learned potential PET-OMat, screening and relaxations of candidate slabs, 5 runs (at most 128 atoms): from 60 s (1 face) to 5.8 min (14 faces) on 16 vCPUs, summing to 13 min.", "r²SCAN single point, 24 runs: from 16 s (48 atoms, 4 k-points, cell with vacuum) to 8.3 min (128 atoms, 30 k-points, cell with vacuum) on 16 vCPUs (AMD EPYC), summing to 30 min.", "r²SCAN single point, 9 runs: from 6 s (8 atoms, 60 k-points) to 19 s (32 atoms, 4 k-points, cell with vacuum) on 4 vCPUs, summing to 1.9 min.", "r²SCAN relaxation in a fixed cell, 4 runs (cell with vacuum): from 24 s (32 atoms, 6 k-points, 6 steps) to 87 s (80 atoms, 4 k-points, 8 steps) on 16 vCPUs (AMD EPYC), summing to 3.6 min.", "r²SCAN single point with band energies, 2 runs (cell with vacuum): 45 s (48 atoms, 9 k-points, bands at 20 k-points) and 2.5 min (80 atoms, 6 k-points, bands at 14 k-points) on 16 vCPUs (AMD EPYC).", "r²SCAN single point with band energies (8 atoms, 4×4×4 k-mesh, bands at 1 k-point): 8 s on 4 vCPUs (Intel Xeon).", "HSE06 single point with band energies (8 atoms, 4×4×4 k-mesh, bands at 1 k-point): 19 s on 16 vCPUs (AMD EPYC).", "HSE06 single point, 2 runs (4 k-points, cell with vacuum): 6.4 min (32 atoms) and 25 min (48 atoms) on 16 vCPUs.", "Together these used 22 vCPU-hours.", "These runs were for 8 cuts of its faces together."]}}